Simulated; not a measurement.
{"formula": "Ag2PSe3", "space_group": "P2_12_12_1", "property": "point defect", "of": {"defect": "Cl on Se's site", "site": ["Se", "4a", 0.2364, 0.1962, 0.7867]}, "method": {"name": "r²SCAN supercell at one k-point, searched from several starting structures in PBEsol, corrected for its size, and set against HSE06's band edges", "program": "VASP 6.6.1, with our DFT code for the band edges and the permittivity, and pydefect 0.10.1 for the correction", "known_error": "Twenty donors' levels were 0.15 eV from measured ones on average, but the seven deeper than 0.1 eV were 0.4 off and the worst 1.4; formation energies were 0.5 eV off for Schottky and Frenkel pairs, nearly all in halides, and a like calculation of neutral oxygen vacancies was 0.8 eV off."}, "notes": ["Charges from +1 to −1 were calculated, in a supercell of 96 atoms whose images lie 13.2 Å apart. There, at one mean-value k-point, away from Γ, VASP relaxed 13 defect structures with PBEsol, and then, with r²SCAN, the best at each charge that the defect held. A relaxation stops, often at its first step in the second functional, once it is predicted to gain under 4 meV more in the first or 8 meV in the second, and that gain is counted. One that runs out of steps may have up to 50 meV left. The size correction (after Kumagai and Oba) uses a static permittivity taken as 11.4 to 14.2 by axis. In our DFT code's perturbation theory with r²SCAN a polar vibration is too near zero in frequency to fix the permittivity, and that vibration is taken as real and very soft. Of three sites it is on the one that is lowest at a charge of +1, by 0.03 and 0.10 eV in PBEsol. Its other charges were started only there, and on another site its levels may differ. Of the six sites that Se has, only three were calculated.", "Only the nearest neighbours are listed, so longer bonds may be left out.", "The remaining notes are on the crystal's structure and ground state.", "r²SCAN puts Cu's and Ag's filled d levels too high, so such a compound's gap is typically 0.6 to 1.1 eV too narrow, and can close."], "caution": "Some of these results are doubtful; see the notes after them.", "structure": {"cell": {"a": 6.583, "b": 11.653, "c": 14.475}, "sites": [["Ag", "4a", 0.0325, 0.1966, 0.1094], ["Ag", "4a", 0.081, 0.3834, 0.6256], ["Ag", "4a", 0.0884, 0.6391, 0.6122], ["Ag", "4a", 0.2279, 0.2883, 0.3715], ["P", "4a", 0.07, 0.0049, 0.4558], ["P", "4a", 0.1112, 0.9707, 0.2991], ["Se", "4a", 0.0831, 0.6753, 0.0367], ["Se", "4a", 0.1103, 0.363, 0.9859], ["Se", "4a", 0.1288, 0.9868, 0.0187], ["Se", "4a", 0.1937, 0.4725, 0.2616], ["Se", "4a", 0.2051, 0.8831, 0.745], ["Se", "4a", 0.2364, 0.1962, 0.7867]], "relaxed_in": "r²SCAN", "starting_structure": "a measured one from the Crystallography Open Database"}, "values": {"host_band_gap_eV": 1.87, "stable_charges": [1, -1], "further_charges_may_be_stable": true, "transition_levels": [{"charges": "+1/-1", "above_valence_band_eV": 0.72, "below_conduction_band_eV": 1.15}], "formation_energy_with_fermi_level_at_valence_band_top_eV": {"+1": 0.31, "-1": 1.75}, "formation_energy_with_fermi_level_in_mid_gap_eV": 0.82, "growth_for_these_energies": {"favours_the_defect": "most", "chemical_potentials_from_elements_at_0_K_eV": {"Cl": -1.2, "Se": -0.24}, "in_equilibrium_with": ["Cl₂ gas at 1000 K and 1 bar", "solid Ag₄P₃Se₄ (structure by analogy)", "solid Ag₅PSe₄Cl₂ from Alexandria"]}}, "ground_state": {"method": "r²SCAN", "program": "our DFT code", "energy_above_hull_meV_per_atom": 0, "magnetic_order": "none"}, "notes_on_the_results": {"notes": ["Aligned by the mean electrostatic potential, HSE06's valence-band top lies 0.37 eV below r²SCAN's, and its conduction-band bottom 0.18 eV above r²SCAN's, whose gap is 1.32 eV with the supercell's settings. Unless it is said below, a deep level stays put while those edges move, so its depth changes by that edge's shift.", "The level (+1/−1) is where those two charges cross, but the charge 0 may be stable between them, since the search for a trapped hole found only one that has at most a quarter of its orbital on any one atom, and whose depth this method can't give. Such a carrier can still be a small polaron that one atom shares with its neighbours. By r²SCAN or r²SCAN+rVV10, with the self-interaction taken out, most that we examined had over two thirds of their orbital on seven atoms. The charge of +1 may not be stable at all, since the state at a charge of 0 may lie lower.", "At a charge of +1, it has 1 P at 2.07 Å, where Se had 1 P at 2.20 Å and 1 Ag at 2.68 Å (of which 1 Ag is now 3.09 Å away), and lies 0.3 Å off the site. At a charge of −1, it has 3 Ag at 2.58 to 2.98 Å, 1 Se at 3.04 Å and 1 P at 3.05 Å, where Se had 1 P at 2.20 Å and 2 Ag at 2.68 to 2.76 Å, and lies 0.8 Å off the site.", "These further numbers aren't settled. A state at a charge of 0 isn't counted, since a carrier might trap itself more deeply. If it is counted, then by r²SCAN's own states, at +1, 0 and −1, the metastable (0/−1) lies 0.64 eV above the valence-band top. At a charge of 0 the search for a trapped hole found one that is bound by 0.56 eV, but only 24% of it lies on its leading atom. The distortion that traps the hole costs 0.42 eV, so that its light would peak at 0.89 eV.", "Cl₂ is taken as no richer than at 1000 K and 1 bar, and all else is at 0 K. With the Fermi level less than 0.12 eV below the conduction-band bottom its energy is below zero, so it would form until it had pushed the Fermi level back."]}, "run_times": {"this_property": ["Our DFT code, r²SCAN single point (48 atoms, 8 k-points): 75 s on 4 vCPUs (AMD EPYC).", "Our DFT code, HSE06 single point with band energies (48 atoms, 4 k-points, bands at 3 k-points): 8.9 min on 32 vCPUs (Intel Xeon).", "Our DFT code, r²SCAN single point with band energies (48 atoms, 30 k-points, bands at 4 k-points): 68 s on 16 vCPUs (AMD EPYC).", "Our DFT code, r²SCAN DFPT Γ-point phonons, permittivity and Born charges with their ground state (48 atoms, 24 k-points, further k-points of its own for the field's response): 25 min on 16 vCPUs (AMD EPYC).", "pydefect, finite-size charge corrections, 17 runs: 2 to 4 s each on 4 vCPUs, summing to 44 s.", "Its runs, timed or not, include those on the perfect crystal, and any on an element, but not those behind its hull of competing phases."]}}